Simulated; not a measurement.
{"series": "Loss of Me from MMeF3 as a radical, in the gas", "what_changes": "the central atom, M", "about": "These values are gathered from the members' own records, and the series may have further members that aren't given here. A pair of members is compared in the methods that have both. The methods disagree on it if two put it in opposite orders, each by more than any stated margin, and it's otherwise too close to tell if one is within that margin. Signs are counted likewise. A percentage is null where the mean size is within the margin. Agreement between methods doesn't show that they're right.", "quantities": [{"quantity": "the reaction's enthalpy at 298 K, in kJ/mol", "methods_and_checks": ["Single points, in Gaussian bases, on PBE0-D3(BJ) structures, with shared vibrational and spin–orbit terms. CCSD(T) is in a triple-zeta basis, with MP2's correction to quadruple zeta. A member may never have been made. The check that follows covers only the members that are marked as within it. On 36 measured main-group bond enthalpies (nearly all to H, halogens or alkyls, and none of them to Ga or In), ωB97M-V is off by a mean of 10 kJ/mol (3.1%), and passes the marks that were set beforehand."], "members": [{"member": "SiMeF3", "note": "It's within the check.", "ωB97M-V": 435.6, "PBE0-D3(BJ)": 414.7, "r²SCAN-D4": 398.3, "ωB97M(2)": 431.2, "CCSD(T)": 426.6}, {"member": "GeMeF3", "note": "It's within the check.", "ωB97M-V": 357.8, "PBE0-D3(BJ)": 351.5, "r²SCAN-D4": 333.5, "ωB97M(2)": 365.7, "CCSD(T)": 370.2}, {"member": "SnMeF3", "note": "It's within the check.", "ωB97M-V": 300.0, "PBE0-D3(BJ)": 291.3, "r²SCAN-D4": 271.4, "ωB97M(2)": 304.8, "CCSD(T)": 306.4}], "agreement": {"margin": 4.0, "all methods": {"on_each_member's_sign": {"agree": 3, "disagree": 0}, "on_each_pair's_order": {"agree": 3, "disagree": 0}}, "PBE0-D3(BJ) against ωB97M-V": {"on_each_member's_sign": {"agree": 3, "disagree": 0}, "on_each_pair's_order": {"agree": 3, "disagree": 0}, "mean_difference": -12.0, "mean_absolute_difference_as_percent_of_the_mean_size": 3.3, "mean_absolute_difference_in_changes_between_members_as_percent_of_their_mean_size": 10.8}, "r²SCAN-D4 against ωB97M-V": {"on_each_member's_sign": {"agree": 3, "disagree": 0}, "on_each_pair's_order": {"agree": 3, "disagree": 0}, "mean_difference": -30.1, "mean_absolute_difference_as_percent_of_the_mean_size": 8.2, "mean_absolute_difference_in_changes_between_members_as_percent_of_their_mean_size": 9.6}, "ωB97M(2) against ωB97M-V": {"on_each_member's_sign": {"agree": 3, "disagree": 0}, "on_each_pair's_order": {"agree": 3, "disagree": 0}, "mean_difference": 2.77, "mean_absolute_difference_as_percent_of_the_mean_size": 1.6, "mean_absolute_difference_in_changes_between_members_as_percent_of_their_mean_size": 9.1}, "CCSD(T) against ωB97M-V": {"on_each_member's_sign": {"agree": 3, "disagree": 0}, "on_each_pair's_order": {"agree": 3, "disagree": 0}, "mean_difference": 3.27, "mean_absolute_difference_as_percent_of_the_mean_size": 2.5, "mean_absolute_difference_in_changes_between_members_as_percent_of_their_mean_size": 15.8}}}, {"quantity": "the length of the bond that breaks, in Å", "methods_and_checks": ["Relaxed in PBE0-D3(BJ), in the DFT code. On 33 measured gas-phase bond lengths, PBE0-D3(BJ) is off by a mean of 0.009 Å (0.5%), and passes the marks that were set beforehand."], "members": [{"member": "SiMeF3", "PBE0-D3(BJ)": 1.827}, {"member": "GeMeF3", "PBE0-D3(BJ)": 1.904}, {"member": "SnMeF3", "PBE0-D3(BJ)": 2.104}]}]}